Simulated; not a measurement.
{"what": "Modifying a surface, as before an etch: O replaced by 2 F, on a rearranged form of bare β-Ga₂O₃(010)", "coverage": "10 exchanges in the cell, which is 7.3 per nm², or 5 for each (1×1) cell of the unreconstructed face", "series": "The coverage changes, through 1, 4, 7, 10 and 14 in the cell.", "method": "Plane-wave PAW DFT in our DFT code, with a smooth cutoff centred on 570 eV, a Γ-centred 2×2 mesh, a dipole correction, and Gaussian smearing of 0.02 eV, extrapolated to zero. Slabs and gases were relaxed in r²SCAN+rVV10. RPBE, rev-vdW-DF2 and HSE06 are single points on the r²SCAN+rVV10 structures and lattice, and of those only rev-vdW-DF2 has dispersion. The cell keeps the untreated lattice, so a modified layer can be strained. Energies have no zero-point, thermal or spin–orbit terms, and none is a barrier. Each slab's energy had a search for lower electronic states, spin-polarised ones included (a lighter one in HSE06). Each gas is the lowest of a few shapes, in each functional's own lowest spin, which needn't be the measured ground state.", "starting_surface": "Ga₄₈O₇₂, over 137.4 Å². The slab was cut from the bulk crystal, with 6 planes, of which the lowest 2 are held. Its back is bare and relaxed. All that, and any count in its name, describes the surface as it was first made. A further search with nothing added, on learned potentials and then in DFT, found a rearranged form, which is the start here. Its energy against the first, in eV a cell, is -1.19 in r²SCAN+rVV10, -2.11 in RPBE and -1.30 in rev-vdW-DF2. Back bonds broken: 10 Ga–O. New ones: 14 Ga–O. Atoms other than H, N, O, S and halogens that lie over 1.2 Å from the first places that they best match: 4 Ga (up to 4.7 Å). Its top, from which heights count, lies 1.4 Å above the first form's. A real surface needn't have this form.", "search": "Basin hopping with short anneals, on the learned potentials PET-MAD-XS and PET-MAD-S (1.6), which have no spin, tried 21,930 structures, with the added atoms on the surface, in its bonds and beneath it. From the lowest, 200 more were tried on another learned potential. The lowest from a search that began on the surface as it was first made was a start and a candidate too. The lowest structures from other starting surfaces, at a neighbouring coverage (after a further search) and with other added elements were also tried here, first on a learned potential. The structure shown was missed by this coverage's own search, and found by a further search from a neighbouring coverage's lowest. The surface's own atoms could move, but none was added or lost beyond the exchange, which fixes only the net composition. A structure didn't count if a molecule had come off, if two like added atoms had bonded, if one lay among the held atoms, or if it stood over 6 Å above the starting top. DFT calculated 24 of them and relaxed 9, with PET-MAD-S choosing the optimiser's steps. The lowest in this cell needn't be the real surface's form, nor one that it can reach.", "known_errors": "This surface's values haven't been checked against measurements. On elemental metals, r²SCAN+rVV10 overbound 14 measured adatoms by a mean 12% of their bonds (0.41 eV), and RPBE erred by 5%. Against nine measured enthalpies of reactions among main-group gases, the bare electronic energies were off by a mean 2% (0.16 eV) in r²SCAN+rVV10, 8% in RPBE, 5% in rev-vdW-DF2 and 2% in HSE06. Against four of tungsten's fluorides, which also lack spin–orbit coupling, r²SCAN+rVV10 overbound by a mean 7% (0.9 eV). Removal energies haven't been checked against measurements, and aren't etch rates. They can jump by several eV between coverages, with how well the hole heals. Of about 1,600 whose remaining atoms another calculation also reached, a fifth were over 10% lower with the rest in its lowest known form. RPBE's removal energies can be far below the others'. In one test each on Si, TiN and HfO₂, relaxing the slabs in RPBE at its own volume raised them by 1, 5 and 19% (up to 0.65 eV), which closed under a fifth of that difference. A second search, twice as hard and from another seed, ended over 0.05 eV a cell above or below the first in 3 of 78 plain overlayers, and in 33 of 76 rebuilt layers. Those 33 differed by a median 3% of the mean reaction energy (0.04 eV), and four by over 10%. On the same structures and one k-point, VASP differed from our DFT code by a mean 0.7% in both 173 reaction energies (0.01 eV) and 100 removal energies (0.03 eV). Lower structures can still have been missed. A rebuilt layer's shift of levels depends on the structure that its search ended in, which all the methods share. In 76 such layers a second search moved it by a mean 22% (0.24 eV) in r²SCAN+rVV10, and by up to 2 eV, with a change of sign. It moved 78 plain overlayers' shifts by a mean 4%, and seven of those by 0.05 to 0.5 eV.", "lowest_structure_in_r²SCAN+rVV10": "Back bonds broken in the cell, besides those of the atoms that were exchanged: 10. Added atoms that lie beneath a neighbour: 0. Atoms other than H, N, O, S and halogens that lie over 1.2 Å from the starting places that they best match: 10 Ga (up to 4.7 Å). With so many moved, another matching of the atoms could give far fewer broken and new bonds. New bonds among the surface's own atoms: 14 Ga–O. These changes count from the rearranged start. Of the back bonds of the surface as it was first made it breaks fewer (5), so some may only undo that rearrangement.", "reaction_energies_eV (negative is downhill)": [{"reaction": "O(surface) + 2 HF(g) → 2 F(surface) + H₂O(g)", "mean_from_the_starting_surface": {"r²SCAN+rVV10": -2.09, "RPBE": -1.32, "rev-vdW-DF2": -1.67, "HSE06": -1.77}, "methods_on_its_sign": "they agree", "mean_from_7_to_10_in_the_cell": {"r²SCAN+rVV10": -1.53, "RPBE": -1.3, "rev-vdW-DF2": -1.29, "HSE06": -1.44}}, {"reaction": "O(surface) + F₂(g) → 2 F(surface) + 1/2 O₂(g)", "mean_from_the_starting_surface": {"r²SCAN+rVV10": -5.23, "RPBE": -4.35, "rev-vdW-DF2": -4.67, "HSE06": -4.97}, "methods_on_its_sign": "they agree"}], "taking_off_an_atom": {"about": "The energy to take one atom of the surface into the gas, alone or with ligands from within 5 Å. PET-MAD-S ranked up to 12 unlike atoms that have enough within that reach, mostly with only their own and the nearest others, and DFT relaxed what the easiest of those left behind. That had no further search, so each value is an upper bound on its reaction's energy in this cell. A lone atom was taken from a modified site. Bonds and moves are net changes, since a like atom can drop into the hole. Only these products were tried.", "from_this_surface": [{"leaves_as": "GaF₃(g)", "its_unpaired_electrons_in_r²SCAN+rVV10": 0, "energy_eV": {"r²SCAN+rVV10": 3.83, "RPBE": 2.26, "rev-vdW-DF2": 3.16, "HSE06": 3.11}, "methods_on_the_sign": "they agree", "bonds_cut": {"Ga–O": 1, "Ga–F": 4}, "net_bonds_gained_by_the_rest": {"Ga–O": -1, "Ga–F": 1}, "its_ligands": "It had 3 of its 3 ligands, but by the net change it left 1 of those behind, and took 1 from other atoms.", "atoms_tried": 9, "largest_move_of_the_rest_Å": 1.48}]}, "the_modified_layer": {"about": "All in r²SCAN+rVV10, as means over each group. For the surface's own atoms, two numbers are the values before and after the modification. Bonds are judged by distance. A back bond joins two of the starting surface's atoms, other than H and terminal groups, and counts as broken once it's 25% longer or another atom has gone into it. ICOHP (more negative for a stronger covalent bond, and not a bond energy) and the bond order ICOBI come from our DFT code's own, still provisional projection, and compare only between bonds of the same elements. Bader's charges are left out where their basins are in doubt. Löwdin's depend on the projection, and show only trends.", "added_atoms": [{"atoms": "16 F, bonded to 2 Ga", "height_over_those_Å": 0.77, "Bader_charge_e": -0.75, "Löwdin_charge_e": -0.43, "F–Ga": {"length_Å": 1.91, "range_Å": [1.82, 2.02], "ICOHP_eV": -4.62, "ICOBI": 0.39}}, {"atoms": "2 F, bonded to 3 Ga", "height_over_those_Å": 0.34, "Bader_charge_e": -0.8, "Löwdin_charge_e": -0.43, "F–Ga": {"length_Å": 2.085, "range_Å": [1.93, 2.23], "ICOHP_eV": -3.06, "ICOBI": 0.25}}, {"atoms": "2 F, bonded to 1 Ga", "height_over_those_Å": 1.24, "Bader_charge_e": -0.7, "Löwdin_charge_e": -0.48, "F–Ga": {"length_Å": 1.72, "ICOHP_eV": -7.58, "ICOBI": 0.74}}], "lowest_and_highest_added_atom_over_the_starting_top_Å": [-3.31, 1.33], "mean_distance_to_the_nearest_like_added_atom_Å": {"F": 2.71}, "the_surface's_atoms": [{"atoms": "9 Ga, bonded to 1 F of the added atoms", "rise_Å": -0.06, "Bader_charge_e": [1.98, 2.04], "change_of_Löwdin_charge_e": 0.03, "back_bonds_an_atom": {"before": 5.3, "kept": 4.1, "broken": 0.6, "lost_in_the_exchange": 0.7, "new": {"O": 0.4}}, "kept_back_bonds": {"to": "O", "length_Å": [1.972, 1.939], "ICOHP_eV": [-4.65, -4.89], "ICOBI": [0.47, 0.474]}}, {"atoms": "4 Ga, bonded to 2 F of the added atoms", "rise_Å": -0.02, "Bader_charge_e": [1.96, 2.09], "change_of_Löwdin_charge_e": 0.07, "back_bonds_an_atom": {"before": 4.5, "kept": 3.2, "broken": 0.5, "lost_in_the_exchange": 0.8, "new": {"O": 0.8}}, "kept_back_bonds": {"to": "O", "length_Å": [1.9, 1.961], "ICOHP_eV": [-5.31, -4.61], "ICOBI": [0.537, 0.443]}}, {"atoms": "5 Ga, bonded to 3 F of the added atoms", "rise_Å": 0.05, "Bader_charge_e": [1.94, 2.11], "change_of_Löwdin_charge_e": 0.1, "back_bonds_an_atom": {"before": 4.4, "kept": 1.6, "broken": 0.6, "lost_in_the_exchange": 2.2, "new": {"O": 1.4}}, "kept_back_bonds": {"to": "O", "length_Å": [1.879, 1.949], "ICOHP_eV": [-5.42, -4.6], "ICOBI": [0.581, 0.444]}}, {"atoms": "2 Ga, bonded to 4 F of the added atoms", "rise_Å": 0.38, "Bader_charge_e": [1.88, 2.13], "change_of_Löwdin_charge_e": 0.21, "back_bonds_an_atom": {"before": 4.0, "kept": 1.0, "lost_in_the_exchange": 3.0}, "kept_back_bonds": {"to": "O", "length_Å": [1.916, 1.836], "ICOHP_eV": [-4.46, -5.84], "ICOBI": [0.47, 0.591]}}], "broken_back_bonds_in_the_cell": 10}, "levels_eV": {"about": "The edges are the highest filled and lowest empty levels on the mesh, from the vacuum over the top face. The whole slab's are often states of its untreated back, so the upper half's take only levels with a third or more of their weight above about the starting slab's middle, and can jump by 1 eV or more as a level crosses that share. They are a thin slab's, which may be surface states, and aren't the bulk's ionisation energy or electron affinity.", "edges": {"r²SCAN+rVV10": {"before": {"whole_slab": [-7.34, -5.38], "upper_half": [-7.34, -4.66]}, "after": {"whole_slab": [-8.26, -6.04], "upper_half": [-9.29, -4.71]}}, "HSE06": {"before": {"whole_slab": [-8.12, -5.04], "upper_half": [-8.12, -4.31]}, "after": {"whole_slab": [-9.16, -5.75], "upper_half": [-10.21, -4.41]}}}, "rise_of_the_vacuum_level_over_the_held_atoms'_potential": {"r²SCAN+rVV10": 0.72, "RPBE": 0.72, "rev-vdW-DF2": 0.71, "HSE06": 0.79}}, "other_structures": {"others_that_r²SCAN+rVV10_relaxed_to_within_0.01_to_0.2_eV_a_cell": 1, "some_with_other_sites_or_bonds (which needn't be the next lowest)": [{"r²SCAN+rVV10_energy_above_this_one_eV_a_cell": 0.7, "added_atoms": "16 F bonded to 2 Ga; 2 F bonded to 1 Ga; 2 F bonded to 3 Ga, with at least one of those over 0.6 Å above it. Broken bonds of the surface's own: 8. New ones: 14."}, {"r²SCAN+rVV10_energy_above_this_one_eV_a_cell": 2.58, "added_atoms": "14 F bonded to 2 Ga; 6 F bonded to 1 Ga. Broken bonds of the surface's own: 0."}]}, "structure": {"about": "Relaxed in r²SCAN+rVV10, in Cartesian Å, and without its 40 deepest atoms.", "cell": [[11.595, 0.0, 0.0], [-2.913, 11.854, 0.0], [0.0, 0.0, 27.0]], "added": ["F -1.07 5.68 12.49", "F 3.99 5.69 12.46", "F 1.47 5.04 11.53", "F 1.45 7.45 11.42", "F 4.15 7.84 10.93", "F -1.17 7.83 10.93", "F -1.41 11.83 10.85", "F 4.39 11.84 10.84", "F 10.18 0.12 10.83", "F 4.39 0.14 10.82", "F 0.10 1.88 9.50", "F 5.91 1.90 9.49", "F 2.78 1.89 9.43", "F 8.59 1.88 9.43", "F 8.63 6.02 9.36", "F 5.82 5.85 9.36", "F 7.18 7.85 7.98", "F 1.36 7.90 7.96", "F 10.14 4.10 7.87", "F 4.38 4.11 7.85"], "others": ["Ga -0.02 6.22 11.24", "Ga 2.93 6.25 11.23", "Ga -2.87 11.82 9.65", "Ga 2.93 11.84 9.63", "Ga 5.82 11.84 9.60", "Ga 2.94 0.01 9.60", "O 8.71 9.92 9.50", "Ga 4.41 8.92 9.49", "Ga -1.35 8.92 9.48", "O 2.91 9.96 9.46", "O 5.91 9.94 9.46", "O -0.06 5.85 9.44", "O 0.12 9.98 9.43", "O 2.90 5.98 9.42", "Ga 1.41 5.69 8.31", "O 7.27 11.82 8.25", "O 1.47 11.85 8.23", "O 1.48 0.10 8.22", "O 7.29 0.11 8.22", "Ga -1.45 5.98 8.20", "Ga 7.35 9.78 8.19", "Ga 4.28 5.99 8.19", "Ga 1.55 9.81 8.17", "Ga 7.22 5.75 8.13", "Ga 7.18 2.16 8.12", "Ga 1.37 2.14 8.12", "O 4.49 7.85 8.00", "O -1.37 7.86 7.98", "O 7.46 3.96 7.89", "O 1.65 3.93 7.87", "O 0.06 5.99 6.77", "O 2.87 5.92 6.76", "O 8.68 5.93 6.76", "O 5.85 6.00 6.73", "Ga 10.17 1.02 6.70", "Ga 4.33 10.87 6.69", "Ga -1.47 10.86 6.69", "Ga 4.38 1.04 6.68", "O 8.55 9.91 6.68", "O 2.76 9.91 6.67", "O 5.95 1.96 6.66", "O 0.14 1.95 6.66", "O 5.92 9.83 6.64", "O 0.11 9.83 6.63", "O 8.61 2.02 6.60", "O 2.81 2.02 6.59", "Ga -0.16 7.91 6.50", "Ga 2.97 3.96 6.50", "Ga 8.79 3.95 6.50", "Ga 5.61 7.93 6.48", "Ga 0.03 4.92 5.24", "Ga 2.84 6.94 5.23", "Ga 5.81 4.91 5.22", "Ga 8.65 6.95 5.22", "Ga 7.36 9.99 5.21", "Ga 1.55 9.99 5.20", "Ga 1.34 1.88 5.19", "Ga 7.14 1.87 5.19", "O 10.11 0.03 5.13", "O 4.32 0.04 5.12", "O 7.09 7.99 5.12", "O -1.43 11.82 5.12", "O 4.38 11.82 5.12", "O 1.29 7.98 5.12", "O 10.00 4.10 5.06", "O 7.37 3.89 5.06", "O 4.19 4.09 5.05", "O 1.57 3.89 5.05", "O -1.33 7.78 5.04", "O 4.45 7.78 5.03"]}, "beyond_DFT": {"method": "The RPA is exact exchange and the random-phase approximation's correlation on PBEsol's orbitals, in our DFT code, as single points without spin on the r²SCAN+rVV10 structures, and rSE adds renormalised single excitations. The slabs have one shifted k-point, or 2×2 where that needed a large correction, and 10 Å or more of vacuum, and the response a cutoff of 200 eV, with our DFT code's own corrections for the mesh and that cutoff. A 2×2 mesh moved three such energies by at most 2%, and six with large corrections by 1 to 22% (about 0.02 eV at most). 400 eV moved three on Si(100) by about 1%. These values haven't been checked against measurements.", "k_mesh": "1×1", "reaction": "O(surface) + 2 HF(g) → 2 F(surface) + H₂O(g)", "mean_from_the_starting_surface_eV": {"RPA": -1.83, "RPA+rSE": -1.99}}, "second_code": {"method": "r²SCAN+rVV10 single points on the same structures, in our DFT code and in VASP (600 eV), in eV. Both use one k-point, so they compare the codes and aren't converged values.", "O(surface) + 2 HF(g) → 2 F(surface) + H₂O(g)": {"our DFT code": -2.09, "VASP": -2.05}, "taking off GaF₃(g)": {"our DFT code": 3.83, "VASP": 3.82}}, "run_times": ["r²SCAN+rVV10 relaxation of the starting surface in our DFT code, with other functionals' single points, 2 runs (120 atoms): 892 to 924 s each on 16 vCPUs (AMD EPYC, Intel Xeon 6975P-C).", "r²SCAN+rVV10 relaxations of a gas in our DFT code, with other functionals' single points, 5 runs (2 to 4 atoms): 88 to 1,851 s each on 8 vCPUs (AMD EPYC, Intel Xeon).", "relaxations with the treatment undone, on the learned potential PET-MAD-S (1.6): 115 s on 16 vCPUs (AMD EPYC 9755).", "HSE06 single points in our DFT code, from r²SCAN+rVV10's states (120 atoms): 2,570 s on 32 vCPUs (Intel Xeon).", "basin hopping on the learned potentials PET-MAD-XS and PET-MAD-S (1.6), 4 runs (130 atoms): 3,906 to 8,031 s each on 16 vCPUs (AMD EPYC).", "relaxations with a learned potential, and not DFT, 4 runs (130 atoms): 1 to 25 s each on one shared H100.", "r²SCAN+rVV10 relaxations of a coverage's candidates in our DFT code, with other functionals' single points, 2 runs (130 atoms): 1,736 to 1,835 s each on 16 vCPUs (AMD EPYC, AMD EPYC 9755).", "r²SCAN+rVV10 relaxations of the surfaces that products leave behind, in our DFT code, with other functionals' single points (126 atoms): 1,071 s on 16 vCPUs (Intel Xeon 6975P-C).", "HSE06 single points in our DFT code, from r²SCAN+rVV10's states (130 atoms): 90 s on one H100.", "single point with r²SCAN+rVV10 in our DFT code, 3 runs (120 to 130 atoms): 92 to 165 s each on 16 vCPUs (AMD EPYC 9755, Intel Xeon, Intel Xeon 6975P-C).", "the RPA on PBEsol's orbitals, in our DFT code, 3 runs (3 to 130 atoms): 14 to 71 s each on one H100.", "the RPA on PBEsol's orbitals, in our DFT code (2 atoms): 10 s on one H200."]}